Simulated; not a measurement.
{"formula": "FeCoNiGa", "space_group": "F-43m", "property": "band gap", "method": {"name": "HSE06, without phonons or spin–orbit coupling", "program": "dft", "known_error": "In our tests HSE06 and r²SCAN disagreed on which magnets are half-metals, as on Co₂MnSi and Co₂FeSi, and we have no test of one spin's gap against measurement."}, "notes": ["HSE06 exaggerates a metal's splitting of the spins, and can make a half-metal of one that really has no such gap, or no moments.", "The remaining notes are on the crystal's structure and ground state.", "r²SCAN puts the magnetic metals Cr, Fe and Co too low in energy beside many of their compounds, so one that has been made can seem unstable, most of all where that element is among its competing phases.", "r²SCAN can give a metal moments that are too large, or that the real one lacks, and can choose the wrong order."], "structure": {"cell": {"a": 5.727}, "sites": [["Fe", "4a", 0, 0, 0], ["Co", "4c", 0.25, 0.25, 0.25], ["Ni", "4d", 0.75, 0.75, 0.75], ["Ga", "4b", 0.5, 0.5, 0.5]], "relaxed_in": "r²SCAN", "starting_structure": "a calculated one from the Open Quantum Materials Database"}, "values": {"band_gap_eV": 0.0, "gap_of_one_spin_eV": 1.41}, "ground_state": {"method": "r²SCAN", "program": "dft", "energy_above_hull_meV_per_atom": 54, "band_gap_eV": 0.0, "magnetic_order": "ferromagnetic"}, "notes_on_the_results": {"notes": ["It is a half-metal in HSE06: the minority spin has a gap of 1.41 eV, with the Fermi level about 1.3 eV above the gap's lower edge.", "In r²SCAN it isn't a half-metal."]}, "run_times": {"this_property": ["HSE06 single point with band energies (4 atoms, 7×7×7 k-mesh, bands at 8 k-points, spin-polarised): 25 s on 16 vCPUs (Intel Xeon).", "HSE06 single point (4 atoms, 7×7×7 k-mesh, spin-polarised): 23 s on 16 vCPUs (Intel Xeon).", "Together these used 13 vCPU-minutes."]}}